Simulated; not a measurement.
{"formula": "Rb2CuMnBr6", "space_group": "I4/mmm", "property": "relaxed structure and formation energy", "method": {"name": "r²SCAN+U+rVV10 (U = 1.7 eV on Mn)", "program": "dft", "known_error": "On oxides and halides with a U in our tests, it missed measured formation enthalpies by 0.03 eV per atom and volumes by 2% on average. Its competing phases and elements may have used any of our builds. Put on one zero, their energies agreed within 0.13 meV per atom in nine of ten, but about one magnetic run in fifty ended in another state."}, "notes": ["A learned potential took the relaxation's first steps, and DFT finished it. No distortion of lower symmetry was looked for, except any that an order of spins or orbitals brings, so the crystal may be unstable against one.", "The hull is built from a list of measured and predicted phases of these elements, in the same method. Most of those were relaxed by a learned potential and then loosely by DFT, which in a few left the potential's cell as it was.", "The energies of the metals with a U, and of O₂, F₂ and Cl₂, each have a shift that is fitted to measured formation enthalpies.", "A label such as Br1 counts that element's sites, in the structure's order.", "The formation energy is relative to bcc Rb, fcc Cu, Mn's fitted energy and solid Br₂.", "Our list of phases has no other structure of this formula, so none was compared.", "r²SCAN binds monovalent Cu in halides too weakly against divalent Cu and the metal, by 0.3 to 0.5 eV for each Cu atom in our tests against measurement. So it makes the real CuCl, CuBr and CuI unstable, and halides with less Cu too stable.", "r²SCAN+U+rVV10 can choose the wrong magnetic order, or give one to a crystal that really has none."], "caution": "Some of these results are doubtful; see the notes after them.", "values": {"formation_energy_eV_per_atom": -1.309, "energy_above_hull_meV_per_atom": 19, "band_gap_eV": 0.0, "states_at_fermi_level_per_eV_per_atom": 0.05, "unenhanced_sommerfeld_coefficient_mJ_per_K2_per_mol_of_atoms": 0.11, "density_g_per_cm3": 4.45, "volume_Å3_per_atom": 28.7, "magnetic_order": "ferrimagnetic", "kind_of_order_is_decided_in_this_method": true, "net_moment_μB_per_formula_unit": 4.0, "dimensions_of_bonding": 3, "is_polar": false, "nearest_neighbours_Å": {"Cu–Br": 2.47, "Mn–Br": 2.54, "Rb–Br": 3.65}, "neighbours": {"Rb": "12 Br (4 at 3.65 and 8 at 3.73 Å) [RbBr₁₂ cuboctahedron]", "Cu": "6 Br (4 at 2.47 and 2 at 2.86 Å) [CuBr₆ octahedron, uneven bonds]", "Mn": "6 Br (2 at 2.54 and 4 at 2.69 Å) [MnBr₆ octahedron]", "Br1": "1 Mn at 2.54 Å, 1 Cu at 2.86 Å (Mn–Br–Cu 180°) and 4 Rb at 3.65 Å", "Br2": "1 Cu at 2.47 Å, 1 Mn at 2.69 Å (Cu–Br–Mn 180°) and 4 Rb at 3.73 Å"}, "lowest_mixture_of_other_formulas": [{"formula": "RbCuBr3", "space_group": "I4/mcm", "share_of_atoms": 0.5, "formation_energy_eV_per_atom": -1.071, "structure_is_from": "OQMD"}, {"formula": "RbMnBr3", "space_group": "Pnma", "share_of_atoms": 0.5, "formation_energy_eV_per_atom": -1.585, "structure_is_by_analogy": true}], "energy_above_that_mixture_meV_per_atom": 19}, "structure": {"cell": {"a": 7.288, "c": 10.806}, "sites": [["Rb", "4d", 0, 0.5, 0.25], ["Cu", "2a", 0, 0, 0], ["Mn", "2b", 0, 0, 0.5], ["Br", "4e", 0, 0, 0.2651], ["Br", "8h", 0.2393, 0.2393, 0]], "relaxed_in": "r²SCAN+U+rVV10 (U = 1.7 eV on Mn)", "before_relaxation": {"source": "a calculated one from the Alexandria database", "space_group": "I4/mmm", "cell": {"a": 7.659, "c": 10.558}, "sites": [["Rb", "4d", 0, 0.5, 0.25], ["Cu", "2a", 0, 0, 0], ["Mn", "2b", 0, 0, 0.5], ["Br", "4e", 0, 0, 0.2233], ["Br", "8h", 0.2701, 0.2701, 0]]}}, "notes_on_the_results": {"notes": ["The states at the Fermi level are averaged over about 0.1 eV. Its bands overlap so little that this average may be what gives it most of them, so they and the Sommerfeld coefficient are only rough.", "The crystal's relaxation moved far from the starting structure.", "Through its 6 Br, Cu shares corners with 6 Mn. Through its 6 Br, Mn shares corners with 6 Cu. That count leaves out Rb.", "The gap depends on the magnetic order: on the k-points of the final runs in r²SCAN+U+rVV10, an order with opposed spins at +14.1 meV per Mn has a gap of about 0.7 eV, where the given order has none.", "Occupations of the d shells' natural orbitals, out of 1 for each spin, with U = 1.7 eV on Mn: Mn, majority 1.00 × 3, 0.97, 0.95 and minority 0.14, 0.10, 0.04 × 2, 0.03.", "The electrons with a U may settle in several states, and this is the lowest that a search found in this cell.", "Any gap is under 0.05 eV, as the valence and conduction bands touch or nearly do. They are at most 0.02 eV apart.", "The crystal comes out as a metal with its U, which suits insulators: a U favours moments, and an order of charges or orbitals that would open a gap can be missed."]}, "run_times": {"relaxation_and_ground_state": ["The learned potential PET-OMat, first guess at the structure, which DFT may not use (10 atoms): 13 s on 4 vCPUs (AMD EPYC).", "r²SCAN+U+rVV10 single point, 10 runs (10 atoms, spin-polarised): from 10 s (5×5×5 k-mesh, light settings) to 24 s (45 k-points) on 4 vCPUs, summing to 2.5 min.", "r²SCAN+U+rVV10 single point, 17 runs (spin-polarised): from 5 s (20 atoms, 64 k-points, light settings) to 2.1 min (40 atoms, 96 k-points) on 16 vCPUs, summing to 5.4 min.", "r²SCAN+U+rVV10 search for the lowest filling of the orbitals, 3 runs (spin-polarised, light settings): from 24 s (10 atoms, 2×2×2 k-mesh) to 1.9 min (40 atoms, 4 k-points) on 4 vCPUs (Intel Xeon), summing to 2.8 min.", "r²SCAN+U+rVV10 relaxation, 10 runs (spin-polarised): from 9 s (10 atoms, 75 k-points, 8 steps) to 96 s (40 atoms, 32 k-points, 9 steps) on 16 vCPUs, summing to 4.9 min.", "r²SCAN+U+rVV10 single point, 3 runs (spin-polarised, light settings): from 10 s (20 atoms, 64 k-points) to 81 s (40 atoms, 32 k-points) on 16 vCPUs, summing to 1.8 min.", "r²SCAN+U+rVV10 single point with band energies, 4 runs (10 atoms, 7×7×7 k-mesh, spin-polarised): from 10 s (bands at 97 k-points) to 21 s (bands at 253 k-points) on 16 vCPUs (AMD EPYC), summing to 61 s.", "Together these used 3.9 vCPU-hours."]}}